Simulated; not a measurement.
{"formula": "CdZn3Se4", "space_group": "P-43m", "property": "vacancy", "of": {"defect": "Zn vacancy", "charge": 0}, "method": {"name": "r²SCAN supercell, relaxed in a fixed cell", "program": "dft", "known_error": "In 25 pure metals the vacancy's energy was 0.3 eV from the measured one on average and up to 1.1 eV off, and five vacancies other than O's in compounds with a gap were 0.2 to 1.1 eV too low; no alloy or metallic compound was checked, and of magnetic compounds only two oxides, whose O vacancies were 0.3 and 0.9 eV too high."}, "notes": ["It is in a supercell of 64 atoms that repeats every 11.6 Å.", "In the compound the chemical potential of Zn is at most its element's, and wherever it is lower, the vacancy costs less by as much.", "A hybrid might put the form with bonded anions lowest, since a functional without exact exchange favours holes that are spread out. HSE with 34.5% exact exchange and spin–orbit coupling puts the Te–Te pair of CdTe's Cd vacancy 0.52 eV under the tetrahedral form (Kavanagh et al., arXiv:2103.00984).", "This functional tends to spread holes that may really be localised, with a distortion and a deep level, and no starting structure was made to localise a single one.", "Only the neutral defect was calculated, though in a crystal with a gap a charged one may cost less.", "The remaining notes are on the crystal's structure and ground state.", "The gap in r²SCAN is typically 20 to 30% too narrow, by our tests."], "caution": "Some of these results are doubtful; see the notes after them.", "structure": {"cell": {"a": 5.783}, "sites": [["Cd", "1a", 0, 0, 0], ["Zn", "3c", 0, 0.5, 0.5], ["Se", "4e", 0.2615, 0.2615, 0.2615]], "relaxed_in": "r²SCAN", "starting_structure": "a calculated one from the Materials Project"}, "values": {"formation_energy_with_its_atom_put_in_its_element_eV": 3.74, "the_same_with_no_atom_moved_eV": 3.91, "element_as": "hcp Zn (space group P6_3/mmc)", "change_of_net_moment_muB": null}, "ground_state": {"method": "r²SCAN", "program": "dft", "energy_above_hull_meV_per_atom": 14, "magnetic_order": "none"}, "notes_on_the_results": {"notes": ["The energy with no atom moved is rough, since it adds the gain by relaxing as found on the relaxation's coarser k-points.", "Relaxing moves the nearest atoms: 4 Se by 0.10 Å inwards.", "It has a moment of 0.87 μB. This cell's electrons don't divide between the spins in whole numbers, as a lone defect's would, so its moment is unsure. The crystal's gap in r²SCAN is 1.57 eV, and the vacancy leaves 2.0 holes in the valence band or near it.", "The final run's finer k-points raised the vacancy's energy by 0.11 eV, which is included. A learned potential (PET-OMat) gave DFT its first guess, and found no other low minimum by pushing the atoms around this vacancy. Two further starting structures for DFT had a new bond between two of the vacancy's anions. Those gave no clearly lower form. Also relaxed: the same site from a starting structure with bonded anions, 0.25 eV higher (its largest move is Se's 0.85 Å and its shortest new contact is Se–Se at 2.42 Å); the same site from a starting structure with bonded anions, 0.48 eV higher (its largest move is Se's 0.72 Å and its shortest new contact is Se–Se at 2.46 Å).", "The remaining notes are on the crystal's structure and ground state.", "Learned potentials relaxed some other structures of this formula and put them higher, and DFT didn't calculate them, so one may still be lower."]}, "run_times": {"this_property": ["The learned potential PET-OMat, relaxations of a supercell with a vacancy (63 atoms, 1 defect position): 23 s on 16 vCPUs (Intel Xeon).", "r²SCAN relaxation in a fixed cell, 5 runs (4 k-points): from 30 s (64 atoms, 4 steps) to 46 s (63 atoms, 6 steps) on 16 vCPUs (AMD EPYC), summing to 3.1 min.", "r²SCAN single point, 8 runs (63 atoms, spin-polarised): from 22 s (4 k-points) to 2.5 min (3×3×3 k-mesh) on 16 vCPUs, summing to 7.4 min.", "r²SCAN single point, 2 runs (8 atoms): 7 s (6×6×6 k-mesh) and 8 s (32 k-points) on 4 vCPUs (Intel Xeon).", "Together these used 2.9 vCPU-hours.", "Its runs, timed or not, include those on the perfect crystal, but not any shared ones behind its element's energy."]}}